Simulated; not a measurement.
{"formula": "SrCaIrSi", "space_group": "R3m", "property": "relaxed structure and formation energy", "method": {"name": "r²SCAN+rVV10", "program": "dft", "known_error": "On layered crystals in our tests, it missed measured formation enthalpies by 0.08 eV per atom and volumes by 1.9% on average. Its competing phases and elements may have used any of our builds. Put on one zero, their energies agreed within 0.13 meV per atom in nine of ten, but about one magnetic run in fifty ended in another state."}, "notes": ["A learned potential took the relaxation's first steps, and DFT finished it. No distortion of lower symmetry was looked for, except any that an order of spins or orbitals brings, so the crystal may be unstable against one.", "The values with spin–orbit coupling rest on a further run, with no atom moved. All the others leave it out.", "The hull is built from a list of measured and predicted phases of these elements, in the same method. Most of those were relaxed by a learned potential and then loosely by DFT, which in a few left the potential's cell as it was.", "In our tests the cohesive energies of 22 transition metals missed by 0.4 eV per atom on average, and a compound carries its elements' errors in proportion.", "The states at the Fermi level are averaged over about 0.1 eV.", "Our list of phases has no other structure of this formula, so none was compared."], "values": {"formation_energy_eV_per_atom": -0.608, "energy_above_hull_meV_per_atom": 56, "cohesive_energy_eV_per_atom": 4.75, "band_gap_eV": 0.0, "states_at_fermi_level_per_eV_per_atom": 0.85, "unenhanced_sommerfeld_coefficient_mJ_per_K2_per_mol_of_atoms": 1.99, "density_g_per_cm3": 4.95, "volume_Å3_per_atom": 29.17, "magnetic_order": "none", "formation_energy_with_spin_orbit_eV_per_atom": -0.603, "band_gap_with_spin_orbit_eV": 0.0, "states_at_fermi_level_with_spin_orbit_per_eV_per_atom": 0.84, "dimensions_of_bonding": 2, "is_polar": true, "nearest_neighbours_Å": {"Ir–Si": 2.37, "Ca–Si": 3.07, "Sr–Ir": 3.22}, "neighbours": {"Sr": "3 Ir at 3.22 Å, 3 Si at 3.24 Å and 6 Sr at 4.10 Å", "Ca": "3 Si at 3.07 Å and 3 Ir at 3.08 Å", "Ir": "3 Si at 2.37 Å, 3 Ca at 3.08 Å and 3 Sr at 3.22 Å", "Si": "3 Ir at 2.37 Å, 3 Ca at 3.07 Å and 3 Sr at 3.24 Å"}, "lowest_mixture_of_other_formulas": [{"formula": "Ca3Ir4Si4", "space_group": "I-43m", "share_of_atoms": 0.458, "formation_energy_eV_per_atom": -0.944, "structure_is_from": "the Materials Project"}, {"formula": "Ca3Ir2Si2", "space_group": "Pbcm", "share_of_atoms": 0.292, "formation_energy_eV_per_atom": -0.795, "structure_is_from": "Alexandria"}, {"formula": "Sr", "share_of_atoms": 0.25}], "energy_above_that_mixture_meV_per_atom": 56}, "structure": {"cell": {"a": 4.104, "c": 23.994}, "sites": [["Sr", "3a", 0, 0, 0], ["Ca", "3a", 0, 0, 0.1731], ["Ir", "3a", 0, 0, 0.4244], ["Si", "3a", 0, 0, 0.7585]], "relaxed_in": "r²SCAN+rVV10", "before_relaxation": {"source": "a calculated one from the Alexandria database", "space_group": "R3m", "cell": {"a": 4.144, "c": 23.95}, "sites": [["Sr", "3a", 0, 0, 0], ["Ca", "3a", 0, 0, 0.1736], ["Ir", "3a", 0, 0, 0.4249], ["Si", "3a", 0, 0, 0.7588]]}}, "notes_on_the_results": {"notes": ["The strongest bonds, judged by their lengths, form layers, and the shortest contact between those is Sr–Ca at 4.52 Å.", "The formation energy is relative to fcc Sr (ferromagnetic in r²SCAN+rVV10, unlike the real metal; the moments lower that metal by about 8 meV per Sr atom), fcc Ca, fcc Ir and diamond Si.", "No moments survive from a start with parallel spins."]}, "run_times": {"relaxation_and_ground_state": ["The learned potential PET-MAD, first guess at the structure, which DFT may not use (4 atoms): 13 s on 4 vCPUs (AMD EPYC).", "r²SCAN+rVV10 single point, 3 runs (4 atoms): from 9 s (338 k-points, light settings) to 14 s (338 k-points, spin-polarised, light settings) on 4 vCPUs (AMD EPYC), summing to 33 s.", "r²SCAN+rVV10 relaxation (4 atoms, 392 k-points, 6 steps): 19 s on 4 vCPUs (AMD EPYC).", "r²SCAN+rVV10 relaxation (4 atoms, 2,048 k-points, 4 steps): 16 s on 16 vCPUs (AMD EPYC).", "r²SCAN+rVV10 single point with band energies (4 atoms, 400 k-points, bands at 213 k-points): 21 s on 4 vCPUs (AMD EPYC).", "r²SCAN+rVV10 single point with density of states (4 atoms, 1,372 k-points): 10 s on 16 vCPUs (AMD EPYC).", "r²SCAN+rVV10+SOC single point with density of states (4 atoms, 1,372 k-points): 18 s on 16 vCPUs (AMD EPYC).", "Together these used 17 vCPU-minutes."]}}